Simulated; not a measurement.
{"formula": "Na3SbO3", "space_group": "I-43m", "property": "point defect", "of": {"defect": "Sb on Na's site"}, "method": {"name": "HSE06 supercell at one k-point, with the atoms held where r²SCAN left them after a search in PBEsol, and corrected for its size", "program": "VASP 6.6.1, with our DFT code for the band gap and the permittivities, and pydefect 0.10.1 for the correction"}, "notes": ["Only the nearest neighbours are listed, so longer bonds may be left out.", "The remaining notes are on the crystal's structure and ground state.", "The gap in r²SCAN is typically 20 to 30% too narrow, by our tests."], "caution": "Some of these results are doubtful; see the notes after them.", "values": {"host_band_gap_eV": 4.08, "stable_charges": [2, 1, 0, -1, -2], "transition_levels": [{"charges": "+2/+1", "above_valence_band_eV": 1.16, "below_conduction_band_eV": 2.93}, {"charges": "+1/0", "above_valence_band_eV": 2.06, "below_conduction_band_eV": 2.03}, {"charges": "0/-1", "above_valence_band_eV": 3.27, "below_conduction_band_eV": 0.82}, {"charges": "-1/-2", "above_valence_band_eV": 3.74, "below_conduction_band_eV": 0.35}]}, "structure": {"cell": {"a": 9.465}, "sites": [["Na", "24g", 0.1216, 0.1216, 0.3972], ["Sb", "8c", 0.3547, 0.3547, 0.3547], ["O", "24g", 0.1304, 0.1304, 0.6486]], "relaxed_in": "r²SCAN", "starting_structure": "a calculated one from the Materials Project"}, "ground_state": {"method": "r²SCAN", "program": "our DFT code", "energy_above_hull_meV_per_atom": 0, "magnetic_order": "none"}, "notes_on_the_results": {"notes": ["Charges from +4 to −2 were calculated, in a supercell of 56 atoms whose images lie 9.5 Å apart. There, at one mean-value k-point, away from Γ, VASP relaxed 27 defect structures with PBEsol, and then, with r²SCAN, the best at each charge that the defect held. A relaxation stops, often at its first step in the second functional, once it is predicted to gain under 4 meV more in the first or 8 meV in the second, and that gain is counted. One that runs out of steps may have up to 50 meV left. The size correction (after Kumagai and Oba) uses a static permittivity of 6.5.", "VASP then ran HSE06 on six of the defect's structures and on the perfect cell, with the atoms held. Those are the states that were stable in r²SCAN or might become so, and the hybrid hasn't tested any other charge. The valence-band top is the perfect cell's highest level, moved by r²SCAN's step from its k-point to the true top, and the gap of 4.1 eV is HSE06's by our DFT code. These values leave out spin–orbit coupling, which narrows the ground state's gap by 0.05 eV.", "As the Fermi level rises through the gap, the defect's charge goes from +2 to +1, then 0, then −1, then −2. (+2/+1) lies 1.16 eV above the valence-band top and 2.93 eV below the conduction-band bottom. (+1/0) lies 2.06 eV above the valence-band top and 2.03 eV below the conduction-band bottom. (0/−1) lies 3.27 eV above the valence-band top and 0.82 eV below the conduction-band bottom. (−1/−2) lies 3.74 eV above the valence-band top and 0.35 eV below the conduction-band bottom.", "Counting from the valence-band top, the study from r²SCAN's energies, in the same gap, has (+2/+1) at 1.13 eV; (+1/0) at 2.05 eV; (0/−1) at 3.14 eV; (−1/−2) at 3.65 eV.", "At a charge of +2, it has 5 O at 2.03 to 2.41 Å, where Na had 5 O at 2.38 to 2.43 Å. At a charge of +1, with one unpaired electron and 52% of the atoms' spin on one Sb, it has 5 O at 1.90 to 2.32 Å, where Na had 5 O at 2.38 to 2.43 Å, and lies 0.4 Å off the site, and one O atom has moved 0.9 Å towards the defect's site. At a charge of 0, it has 4 O at 2.34 to 2.46 Å, where Na had 5 O at 2.38 to 2.43 Å (of which 1 O is now 3.18 Å away), and lies 0.4 Å off the site. At a charge of −1, with one unpaired electron and 40% of the atoms' spin on one Sb, it has 2 O at 2.17 Å, where Na had 5 O at 2.38 to 2.43 Å (of which 3 O are now 2.68 to 3.19 Å away), and lies 0.4 Å off the site. At a charge of −2, it has 2 O at 2.08 Å, where Na had 5 O at 2.38 to 2.43 Å (of which 3 O are now 2.83 to 3.20 Å away), and lies 0.5 Å off the site.", "In the study in r²SCAN, the last electron at a charge of −2 is bound hardly more deeply, if at all, than one that traps itself in the perfect crystal, which gains perhaps 0.51 eV with its self-interaction avoided. So it may belong or pass to the host, and that charge may not be stable. HSE06 often makes so wide a gap too narrow, by a few tenths of an eV or, in the widest, by over 2 eV, so levels may lie further from one edge or both than is given, and one just inside the true gap may be missed."], "on_the_method": {"known_error": "This sort of defect wasn't checked systematically, but donors' levels deeper than 0.1 eV were 0.3 eV from measured ones on average, and anion vacancies' 0.5 eV."}}, "run_times": {"this_property": ["Our DFT code, HSE06 single point with band energies (28 atoms, 3×3×3 k-mesh, bands at 2 k-points): 69 s on 16 vCPUs (AMD EPYC).", "Our DFT code, r²SCAN single point with band energies (28 atoms, 4×4×4 k-mesh, bands at 4 k-points): 17 s on 4 vCPUs (AMD EPYC).", "Our DFT code, r²SCAN DFPT Γ-point phonons, permittivity and Born charges with their ground state (28 atoms, 3×3×3 k-mesh, further k-points of its own for the field's response): 50 s on 16 vCPUs (AMD EPYC).", "pydefect, finite-size charge corrections, 33 runs: 2 to 3 s each on 4 vCPUs (AMD EPYC), summing to 82 s.", "Its runs, timed or not, include those on the perfect crystal, and the semilocal search for the defect's structures."]}}